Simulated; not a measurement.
{"formula": "SrLaCrSnO6", "space_group": "Pc", "property": "Mössbauer parameters", "of": {"nucleus": "119Sn"}, "method": {"name": "r²SCAN", "program": "dft", "known_error": "In our tests its isomer shifts missed 27 measured ones by 0.12 mm/s on average, and its splittings were typically a quarter off, and too large for tin(II)."}, "notes": ["Those differ slightly, which adds to the error of any difference between the runs, and can by itself fail a check.", "The parameters are for atoms at rest. Velocities are for the γ ray of 23.87 keV. They are calculated without the U, on the structure and in the magnetic order that r²SCAN+U gave. The splitting has the sign of eQVzz, for the excited level's tabulated quadrupole moment Q of −132 mb (Stone, IAEA, INDC(NDS)-0833, 2021).", "The hyperfine field rests on the calculated magnetic order, leaves out its orbital and dipolar parts, and isn't given as a value. At Sb in Pd₂MnSb it was 15% too large (Phys. Rev. C 13, OSTI 7362589).", "The isomer shift is against CaSnO₃ or SnO₂, from the density at the nucleus by a straight line that is fitted to the measured shifts of 27 sites. How well it ranks similar crystals hasn't been tested.", "Spin–orbit coupling is left out, which can move the gradients at and beside Sn. In our tests it moved some heavy elements' by next to nothing, and Bi's in Bi₂Se₃ by over half.", "The gradients are those of the magnetic state, whose order, uneven filling of the orbitals or slight distortion can give a site a gradient or an asymmetry that the structure's symmetry forbids.", "The remaining notes are on the crystal's structure and ground state.", "In our tests on oxides, the gap in r²SCAN with a U missed measured ones by 0.5 eV on average, and was about as often too wide as too narrow.", "r²SCAN+U can choose the wrong magnetic order, or give one to a crystal that really has none."], "structure": {"cell": {"a": 5.622, "b": 5.633, "c": 9.716, "beta": 125.2}, "sites": [["Sr", "2a", 0, 0.2256, 0], ["La", "2a", 0.4856, 0.2831, 0.4989], ["Cr", "2a", 0.2449, 0.2493, 0.7498], ["Sn", "2a", 0.7446, 0.247, 0.2495], ["O", "2a", 0.0094, 0.4717, 0.7866], ["O", "2a", 0.0749, 0.0323, 0.2899], ["O", "2a", 0.4284, 0.4767, 0.2126], ["O", "2a", 0.4876, 0.0399, 0.7095], ["O", "2a", 0.5558, 0.2685, 0.9959], ["O", "2a", 0.9186, 0.2393, 0.5029]], "relaxed_in": "r²SCAN+U (U = 1 eV on Cr)", "starting_structure": "a guess, made by putting other elements into a known structure and scaling its cell"}, "values": {"sites": {"Sn": {"isomer_shift_mm_per_s": 0.08, "quadrupole_splitting_mm_per_s": -0.07, "Vzz_1e21_V_per_m2": 0.85, "asymmetry": 0.5, "Vzz_axis": "at 55° to its shortest bond (to O)", "contact_hyperfine_field_T": null}}}, "ground_state": {"method": "r²SCAN+U", "program": "dft", "energy_above_hull_meV_per_atom": 30, "magnetic_order": "ferromagnetic"}, "notes_on_the_results": {"notes": ["At Sn the calculation gives a contact hyperfine field of +9.4 T, counted as positive along the crystal's net spin moment.", "By Löwdin's projections, Sn's valence shell holds 0.76 s and 1.54 p electrons, of which the p orbital along the axis of Vzz holds 0.51 electrons, and the two across it 0.51 each on average. These counts move charge from anions to cations, so they compare only between sites with like neighbours, and to about 0.03 electron. In our tests an imbalance of under 0.2 electron followed the gradient poorly. In a few test crystals an s electron was worth about +3.6 mm/s of shift, and a p electron −0.4.", "The remaining notes are on the crystal's structure and ground state.", "The gap depends on the magnetic order: on the k-points of the final runs in r²SCAN+U, an order with opposed spins at +0.7 meV per Cr has a gap about 0.3 eV wider than the given order's."]}, "run_times": {"this_property": ["r²SCAN single point (20 atoms, 36 k-points, spin-polarised): 32 s on 4 vCPUs (AMD EPYC).", "r²SCAN single point (20 atoms, 150 k-points, spin-polarised): 28 s on 16 vCPUs (AMD EPYC).", "r²SCAN single point with electric field gradients (20 atoms, 150 k-points, spin-polarised): 63 s on 16 vCPUs (AMD EPYC).", "r²SCAN single point (20 atoms, 150 k-points, spin-polarised): 85 s on 16 vCPUs (AMD EPYC).", "Together these used 49 vCPU-minutes."]}}